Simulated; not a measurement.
{"formula": "CsNa2PSe4", "space_group": "I-42m", "property": "band gap", "method": {"name": "HSE06, without phonons or spin–orbit coupling, but for the values that name the coupling", "program": "dft", "known_error": "In our tests on 150 semiconductors to which it gave 1 to 4 eV, HSE06 missed the measured gap by 0.3 eV on average, and was up to about 1 eV too narrow in ionic ones."}, "notes": ["Coordinates of k are in the reciprocal axes of the conventional cell."], "structure": {"cell": {"a": 7.422, "c": 8.812}, "sites": [["Cs", "2a", 0, 0, 0], ["Na", "4d", 0, 0.5, 0.25], ["P", "2b", 0, 0, 0.5], ["Se", "8i", 0.1752, 0.1752, 0.3606]], "relaxed_in": "r²SCAN+rVV10", "starting_structure": "a calculated one from the Alexandria database"}, "values": {"band_gap_eV": 2.75, "gap_type": "direct", "valence_top_at": "zone-boundary point k = (0, 0, 1)", "conduction_bottom_at": "zone-boundary point k = (0, 0, 1)", "least_direct_gap_eV": 2.75, "band_gap_with_spin_orbit_eV": 2.7}, "ground_state": {"method": "r²SCAN+rVV10", "program": "dft", "energy_above_hull_meV_per_atom": 27, "band_gap_eV": 2.07, "magnetic_order": "none"}, "notes_on_the_results": {"notes": ["The gap with spin–orbit coupling is HSE06's, less the 0.05 eV that the coupling takes from the gap in r²SCAN on this structure."]}, "run_times": {"this_property": ["HSE06 single point with band energies (8 atoms, 45 k-points, bands at 4 k-points): 22 s on 16 vCPUs (Intel Xeon).", "r²SCAN single point, 2 runs (8 atoms): 9 s (45 k-points) and 18 s (192 k-points) on 4 vCPUs (Intel Xeon).", "r²SCAN single point with band energies, 2 runs (8 atoms, 45 k-points): 11 s (bands at 3 k-points) and 21 s (bands at 34 k-points) on 4 vCPUs (Intel Xeon).", "r²SCAN+SOC single point with band energies (8 atoms, 45 k-points, with a search for the band edges over many further k-points): 22 s on 16 vCPUs (Intel Xeon).", "Together these used 16 vCPU-minutes.", "Of these, the runs added for a study of the band edges with spin–orbit coupling (methods run: r²SCAN, r²SCAN+SOC) used 9.8 vCPU-minutes.", "A calculation may also rest on runs that weren't added for it."]}}